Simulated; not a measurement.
{"formula": "CsThBr5", "space_group": "C2/c", "property": "electric field gradients and quadrupole couplings", "method": {"name": "r²SCAN+rVV10", "program": "dft", "known_error": "In our tests on 74 crystals, 83 quadrupole couplings of various elements lay typically 10% from the measured ones, and within 25% four times in five, though small ones can be far off."}, "notes": ["The gradients are for atoms at rest. Vzz is the tensor's principal value of largest size. A coupling is the size of eQVzz/h, for the isotope's tabulated quadrupole moment Q (Stone, IAEA, INDC(NDS)-0833, 2021). A site's number counts its element's sites in the structure's order.", "Spin–orbit coupling is left out, which can move the gradients at and beside Th. In our tests it moved some heavy elements' by next to nothing, and Bi's in Bi₂Se₃ by over half.", "We haven't compared a gradient at Th with measurement, so the known error doesn't cover it.", "The remaining notes are on the crystal's structure and ground state.", "The gap of a halide in r²SCAN+rVV10 is typically 25 to 35% too narrow, by our tests.", "With spin–orbit coupling a gap in r²SCAN+rVV10 is usually too narrow, so it needn't be nearer the real one than the gap without."], "caution": "The crystal's structure or ground state is in some doubt; see the notes after the results.", "values": {"sites": {"Cs": {"Vzz_1e21_V_per_m2": -3.41, "asymmetry": 0.49, "isotope": "133Cs", "quadrupole_coupling_size_MHz": 0.283, "highest_NQR_line_MHz": 0.059}, "Th": {"Vzz_1e21_V_per_m2": 43.7, "asymmetry": 0.31, "isotope": "229Th", "quadrupole_coupling_size_MHz": 3289, "highest_NQR_line_MHz": 969}, "Br1": {"Vzz_1e21_V_per_m2": 18.2, "asymmetry": 0.37, "Vzz_axis": "along c (towards a neighbouring Th)", "isotope": "79Br", "quadrupole_coupling_size_MHz": 136, "highest_NQR_line_MHz": 69.4}, "Br2": {"Vzz_1e21_V_per_m2": -5.35, "asymmetry": 0.77, "Vzz_axis": "at 86° to its shortest bond (to Th)", "isotope": "79Br", "quadrupole_coupling_size_MHz": 40.0, "highest_NQR_line_MHz": 21.9}, "Br3": {"Vzz_1e21_V_per_m2": 4.0, "asymmetry": 0.55, "Vzz_axis": "towards a neighbouring Th", "isotope": "79Br", "quadrupole_coupling_size_MHz": 29.9, "highest_NQR_line_MHz": 15.7}}}, "structure": {"cell": {"a": 12.657, "b": 7.857, "c": 11.909, "beta": 115.03}, "sites": [["Cs", "4e", 0, 0.5063, 0.25], ["Th", "4a", 0, 0, 0], ["Br", "4e", 0, 0.0256, 0.25], ["Br", "8f", 0.1319, 0.2996, 0.0515], ["Br", "8f", 0.1954, 0.2041, 0.6138]], "relaxed_in": "r²SCAN+rVV10", "starting_structure": "a calculated one from the Alexandria database"}, "ground_state": {"method": "r²SCAN+rVV10", "program": "dft", "energy_above_hull_meV_per_atom": 82, "magnetic_order": "none"}, "notes_on_the_results": {"notes": ["By Löwdin's projections, Br1's p orbital along the axis of Vzz holds 1.66 electrons, and the two across it 1.84 each on average; Br2's p orbital along the axis of Vzz holds 1.82 electrons, and the two across it 1.75 each on average; Br3's p orbital along the axis of Vzz holds 1.71 electrons, and the two across it 1.81 each on average. These counts move charge from anions to cations, so they compare only between sites with like neighbours, and to about 0.03 electron. In our tests an imbalance of under 0.2 electron followed the gradient poorly.", "The remaining notes are on the crystal's structure and ground state.", "The crystal's relaxation moved far from the starting structure."]}, "run_times": {"this_property": ["r²SCAN+rVV10 single point with electric field gradients (14 atoms, 75 k-points): 25 s on 16 vCPUs (Intel Xeon).", "r²SCAN+rVV10 single point (14 atoms, 75 k-points): 17 s on 16 vCPUs (Intel Xeon).", "Together these used 11 vCPU-minutes."]}}